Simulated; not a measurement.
{"formula": "Zn3O(SO4)2", "space_group": "P2_1/m", "property": "Seebeck coefficient against doping and temperature", "of": {"carriers": "holes"}, "method": {"name": "Boltzmann equation at a constant relaxation time, on r²SCAN's bands with spin–orbit coupling", "program": "The DFT code and BoltzTraP2 26.3.1", "known_error": "In our only tests with gaps over 1 eV in r²SCAN, on three oxides and TiCoSb, whose gaps reach 2.2 eV, it fell short of all 14 measured coefficients, typically by a third."}, "notes": ["BoltzTraP2 interpolated the bands from 142 k-points that symmetry leaves distinct, and misses further points near the edges by about 1 meV.", "Each mass is that of one parabolic band with as many holes and the same conductivity or Seebeck coefficient.", "The values without an axis are for grains of all orientations side by side. In so low a symmetry the axes are the conductivity's principal ones, which are found anew at each doping and temperature.", "While one sign of carrier conducts, the coefficient depends on how the relaxation time changes with energy, and not on its length. The second set of values has scattering in proportion to the density of states, which in doped crystals missed measurements by more, nearly always falling short, and sometimes had the wrong sign.", "The highest power factor is sought among the dopings of 10¹⁷ to 10²¹ per cm³ that give the coefficient the carriers' own sign, and leave the Fermi level within 0.5 eV of the gap.", "Doping only moves the Fermi level in the static crystal's bands, which is crude at 10²¹ per cm³. Phonon drag and polarons are left out, and whether the crystal can be so doped or so heated isn't calculated.", "The remaining notes are on the crystal's structure and ground state.", "The gap in r²SCAN is typically 20 to 30% too narrow, by our tests."], "values": {"net_doping_per_cm3": [1e+18, 1e+19, 1e+20, 1e+21], "seebeck_coefficient_microvolt_per_K": {"300 K": [618, 420, 229, 72], "600 K": [700, 502, 305, 118], "900 K": [742, 544, 346, 154]}, "seebeck_coefficient_with_scattering_by_density_of_states_microvolt_per_K": {"300 K": [551, 354, 166, 34], "600 K": [644, 446, 250, 75], "900 K": [695, 496, 299, 112]}, "seebeck_coefficient_by_axis_microvolt_per_K": {"best conducting": {"300 K": [628, 430, 240, 82], "600 K": [710, 512, 315, 125], "900 K": [749, 551, 353, 158]}, "second": {"300 K": [612, 414, 222, 60], "600 K": [690, 492, 295, 109], "900 K": [735, 537, 339, 148]}, "third": {"300 K": [596, 398, 205, 45], "600 K": [676, 478, 281, 101], "900 K": [726, 528, 330, 143]}}, "conductivity_over_relaxation_time_1e18_per_ohm_m_s": {"300 K": [0.01, 0.1, 1.0, 7.6], "600 K": [0.0077, 0.076, 0.75, 6.0], "900 K": [0.0058, 0.057, 0.56, 4.7]}, "conductivity_over_relaxation_time_by_axis_1e18_per_ohm_m_s": {"best conducting": {"300 K": [0.016, 0.16, 1.6, 14], "600 K": [0.013, 0.13, 1.3, 11], "900 K": [0.01, 0.1, 1.0, 8.7]}, "second": {"300 K": [0.01, 0.1, 0.98, 6.8], "600 K": [0.0071, 0.071, 0.69, 5.2], "900 K": [0.0051, 0.051, 0.5, 4.1]}, "third": {"300 K": [0.0047, 0.046, 0.43, 2.4], "600 K": [0.0028, 0.028, 0.27, 1.8], "900 K": [0.0019, 0.019, 0.19, 1.5]}}, "fermi_level_below_the_valence_band_top_eV": {"300 K": [-0.12, -0.06, 0.0, 0.11], "600 K": [-0.31, -0.19, -0.07, 0.09], "900 K": [-0.52, -0.34, -0.16, 0.05]}, "conductivity_mass_in_electron_masses": {"300 K": [2.7, 2.7, 2.8, 3.7], "600 K": [3.7, 3.7, 3.8, 4.7], "900 K": [4.9, 4.9, 5.0, 6.0]}, "seebeck_mass_in_electron_masses": {"300 K": [2.6, 2.6, 2.7, 2.5], "600 K": [2.5, 2.5, 2.5, 2.2], "900 K": [2.3, 2.3, 2.3, 2.1]}, "highest_power_factor_over_relaxation_time_1e10_W_per_m_K2_s": {"300 K": 6.2, "600 K": 10, "900 K": 12}, "doping_at_that_power_factor_per_cm3": {"300 K": 3e+20, "600 K": 4e+20, "900 K": 7e+20}, "seebeck_coefficient_at_that_power_factor_microvolt_per_K": {"300 K": 150, "600 K": 181, "900 K": 188}, "gap_of_these_bands_eV": 4.17}, "structure": {"cell": {"a": 7.397, "b": 6.651, "c": 7.934, "beta": 117.83}, "sites": [["Zn", "2a", 0, 0, 0], ["Zn", "2e", 0.1662, 0.25, 0.7778], ["Zn", "2e", 0.3743, 0.25, 0.2572], ["S", "2e", 0.5556, 0.25, 0.7143], ["S", "2e", 0.8489, 0.25, 0.3], ["O", "2e", 0.1301, 0.25, 0.008], ["O", "2e", 0.3983, 0.25, 0.5135], ["O", "2e", 0.4529, 0.25, 0.8351], ["O", "2e", 0.6333, 0.25, 0.2556], ["O", "2e", 0.9775, 0.25, 0.506], ["O", "4f", 0.1085, 0.5698, 0.7869], ["O", "4f", 0.3108, 0.5703, 0.2422]], "relaxed_in": "r²SCAN", "starting_structure": "a measured one from the Crystallography Open Database"}, "ground_state": {"method": "r²SCAN", "program": "dft", "energy_above_hull_meV_per_atom": 6, "magnetic_order": "none"}, "notes_on_the_results": {"notes": ["The bands have a gap of 4.17 eV, against a gap of 4.17 eV without spin–orbit coupling.", "Within 0.3 eV of their top, the valence bands have maxima at Γ (one valley) and at the zone-boundary point k = (0, 0.5, 0) (one valley, 0.24 eV lower). Here k is in the reciprocal axes of the conventional cell. Valleys with a barrier of under 15 meV between them count as one."]}, "run_times": {"this_property": ["r²SCAN+SOC single point with band energies, 3 runs (28 atoms, 36 k-points): from 34 s (bands at 40 k-points) to 70 s (bands at 81 k-points) on 16 vCPUs (AMD EPYC), summing to 2.4 min.", "BoltzTraP2, band interpolation and Boltzmann transport (28 atoms, 13 bands, 142 irreducible k-points): 5 s on 4 vCPUs (AMD EPYC).", "BoltzTraP2, band interpolation and search for valleys (28 atoms, 13 bands, 142 irreducible k-points): 3 s on 4 vCPUs (AMD EPYC).", "Together these used 38 vCPU-minutes."]}}